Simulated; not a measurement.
{"formula": "Sr8Ag2Zn", "space_group": "Cm", "property": "relaxed structure and formation energy", "method": {"name": "r²SCAN", "program": "dft", "known_error": "On alloys and other crystals with few anions or none in our tests, it missed measured formation enthalpies by 0.05 eV per atom and volumes by 1.5% on average. Its competing phases and elements may have used any of our builds. Put on one zero, their energies agreed within 0.13 meV per atom in nine of ten, but about one magnetic run in fifty ended in another state."}, "notes": ["A learned potential took the relaxation's first steps, and DFT finished it. No distortion of lower symmetry was looked for, except any that an order of spins or orbitals brings, so the crystal may be unstable against one.", "The hull is built from a list of measured and predicted phases of these elements, in the same method. Most of those were relaxed by a learned potential and then loosely by DFT, which in a few left the potential's cell as it was.", "In our tests the cohesive energies of 22 transition metals missed by 0.4 eV per atom on average, and a compound carries its elements' errors in proportion.", "The states at the Fermi level are averaged over about 0.1 eV.", "A label such as Sr1 counts that element's sites, in the structure's order.", "The formation energy is relative to fcc Sr (ferromagnetic in r²SCAN, unlike the real metal; the moments lower that metal by about 8 meV per Sr atom), fcc Ag and hcp Zn.", "Our list of phases has no other structure of this formula, so none was compared.", "r²SCAN can give a metal moments that are too large, or that the real one lacks, and can choose the wrong order."], "structure": {"cell": {"a": 9.726, "b": 14.314, "c": 7.157, "beta": 108.18}, "sites": [["Sr", "2a", 0, 0, 0], ["Sr", "2a", 0.2776, 0, 0.6166], ["Sr", "4b", 0.1352, 0.2926, 0.7999], ["Sr", "4b", 0.3487, 0.3692, 0.4036], ["Sr", "4b", 0.4304, 0.1345, 0.1889], ["Ag", "4b", 0.1458, 0.1857, 0.3179], ["Zn", "2a", 0.6473, 0, 0.0278]], "relaxed_in": "r²SCAN", "before_relaxation": {"source": "a calculated one from the Alexandria database", "space_group": "Cm", "cell": {"a": 9.863, "b": 14.678, "c": 6.826, "beta": 107.88}, "sites": [["Sr", "2a", 0, 0, 0], ["Sr", "2a", 0.2758, 0, 0.6266], ["Sr", "4b", 0.1356, 0.283, 0.8087], ["Sr", "4b", 0.3443, 0.3702, 0.4032], ["Sr", "4b", 0.4314, 0.1311, 0.2041], ["Ag", "4b", 0.1409, 0.1881, 0.3163], ["Zn", "2a", 0.6404, 0, 0.002]]}}, "values": {"formation_energy_eV_per_atom": -0.07, "energy_above_hull_meV_per_atom": 74, "cohesive_energy_eV_per_atom": 2.03, "band_gap_eV": 0.0, "states_at_fermi_level_per_eV_per_atom": 0.7, "unenhanced_sommerfeld_coefficient_mJ_per_K2_per_mol_of_atoms": 1.66, "density_g_per_cm3": 3.45, "volume_Å3_per_atom": 43.03, "magnetic_order": "ferromagnetic", "kind_of_order_is_decided_in_this_method": true, "net_moment_μB_per_formula_unit": 0.36, "dimensions_of_bonding": 3, "is_polar": true, "nearest_neighbours_Å": {"Sr–Ag": 3.23, "Sr–Zn": 3.32}, "neighbours": {"Sr1 and Sr2": "1 Zn at 3.50 to 3.87 Å, 2 Ag at 3.40 to 3.50 Å and 10 Sr at 4.08 to 4.50 Å", "Sr3": "1 Zn at 3.37 Å, 2 Ag at 3.80 and 3.98 Å and 8 Sr at 4.02 to 4.50 Å", "Sr4 and Sr5": "2 Ag at 3.23 to 3.26 Å, 1 Zn at 3.32 to 3.36 Å and 9 Sr at 3.74 to 4.47 Å", "Ag": "8 Sr at 3.23 to 3.98 Å", "Zn": "8 Sr at 3.32 to 3.87 Å"}, "lowest_mixture_of_other_formulas": [{"formula": "Sr5Ag2", "space_group": "C2/c", "share_of_atoms": 0.636, "formation_energy_eV_per_atom": -0.168, "structure_is_from": "Alexandria"}, {"formula": "SrZn", "space_group": "Pnma", "share_of_atoms": 0.182, "formation_energy_eV_per_atom": -0.201, "structure_is_from": "the Materials Project"}, {"formula": "Sr", "share_of_atoms": 0.182}], "energy_above_that_mixture_meV_per_atom": 74}, "run_times": {"relaxation_and_ground_state": ["The learned potential PET-MAD, first guess at the structure, which DFT may not use (11 atoms): 8 s on 4 vCPUs (AMD EPYC).", "r²SCAN single point, 2 runs (11 atoms): 28 s (80 k-points, light settings) and 2.0 min (24 k-points, spin-polarised) on 4 vCPUs (Intel Xeon).", "r²SCAN single point, 11 runs (spin-polarised): from 26 s (22 atoms, 12 k-points) to 14 min (44 atoms, 20 k-points, light settings) on 16 vCPUs, summing to 40 min.", "r²SCAN relaxation, 7 runs (spin-polarised): from 3.0 min (11 atoms, 200 k-points, 2 steps) to 10 min (22 atoms, 48 k-points, 6 steps) on 16 vCPUs, summing to 34 min.", "r²SCAN single point with band energies (11 atoms, 200 k-points, bands at 159 k-points, spin-polarised): 3.2 min on 16 vCPUs (Intel Xeon).", "Together these used 21 vCPU-hours."]}}